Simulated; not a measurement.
{"series": "Capture at the levels of Nb_Hf–Sc_Hf in monoclinic HfO₂", "what_changes": "the charge", "about": "These values are gathered from the members' own records, and the series may have further members that aren't given here. A pair of members is compared in the methods that have both. The methods disagree on it if two put it in opposite orders, each by more than any stated margin, and it's otherwise too close to tell if one is within that margin. Signs are counted likewise. A percentage is null where the mean size is within the margin. Agreement between methods doesn't show that they're right.", "quantities": [{"quantity": "the level above the valence band, in eV", "methods_and_checks": ["DFT, in supercells of 120 to 224 sites, with the screened hybrid HSE06, r²SCAN with 1/ε∞ of exact exchange (DD-r²SCAN), the middle-range hybrid HISS and plain r²SCAN. Each has its own band edges and its own curves, along the line between the two charges' minima. A small v is a vacancy. HSE06's levels passed their lab check, missing 55 measured ones, mostly in Si, Ge and GaN, by 0.13 eV on average (10% of the gap), while HISS's and r²SCAN's failed it. HSE06's differences within a host missed by 0.14 eV, nearly their own mean size, its only three in oxides were about 0.4 eV too shallow, and no gate oxide or silicon nitride was checked."], "members": [{"member": "(+1/0)", "note": "Its own record has further notes.", "HSE06": 0.38, "DD-r²SCAN": 0.86, "HISS": 0.9}, {"member": "(0/-1)", "HSE06": 4.01, "DD-r²SCAN": 4.37, "HISS": 4.39, "r²SCAN": 3.38}, {"member": "(-1/-2)", "note": "Its own record has further notes.", "HSE06": 4.81, "DD-r²SCAN": 5.15, "HISS": 5.34, "r²SCAN": 4.02}], "agreement": {"margin": 0.03, "all methods": {"on_each_member's_sign": {"agree": 3, "disagree": 0}, "on_each_pair's_order": {"agree": 3, "disagree": 0}}, "DD-r²SCAN against HSE06": {"on_each_member's_sign": {"agree": 3, "disagree": 0}, "on_each_pair's_order": {"agree": 3, "disagree": 0}, "mean_difference": 0.393, "mean_absolute_difference_as_percent_of_the_mean_size": 12.8, "mean_absolute_difference_in_changes_between_members_as_percent_of_their_mean_size": 3.2}, "HISS against HSE06": {"on_each_member's_sign": {"agree": 3, "disagree": 0}, "on_each_pair's_order": {"agree": 3, "disagree": 0}, "mean_difference": 0.477, "mean_absolute_difference_as_percent_of_the_mean_size": 15.5, "mean_absolute_difference_in_changes_between_members_as_percent_of_their_mean_size": 3.4}, "r²SCAN against HSE06": {"on_each_member's_sign": {"agree": 2, "disagree": 0}, "on_each_pair's_order": {"disagree": 0}, "mean_difference": -0.71, "mean_absolute_difference_as_percent_of_the_mean_size": 16.1, "mean_absolute_difference_in_changes_between_members_as_percent_of_their_mean_size": 20.0}}}, {"quantity": "the mean of the two charges' relaxation energies, in eV", "methods_and_checks": ["DFT, in supercells of 120 to 224 sites, with the screened hybrid HSE06, r²SCAN with 1/ε∞ of exact exchange (DD-r²SCAN), the middle-range hybrid HISS and plain r²SCAN. Each has its own band edges and its own curves, along the line between the two charges' minima. A small v is a vacancy. These missed their lab check: 20 in HSE06, mostly in GaN, were too large by 0.17 eV on average (53% of their mean), as an offset and not a factor, though changes within a host were good to 28%."], "members": [{"member": "(+1/0)", "note": "Its own record has further notes. HSE06's, DD-r²SCAN's and HISS's rest on an extended curve.", "HSE06": 1.19, "DD-r²SCAN": 1.26, "HISS": 1.43}, {"member": "(0/-1)", "HSE06": 0.93, "DD-r²SCAN": 0.97, "HISS": 1.02, "r²SCAN": 0.84}, {"member": "(-1/-2)", "note": "Its own record has further notes.", "HSE06": 0.94, "HISS": 1.05, "r²SCAN": 0.82}]}, {"quantity": "the classical barrier to capturing an electron, in eV, where the level is in the gap and the curves give one under 2.5", "methods_and_checks": ["DFT, in supercells of 120 to 224 sites, with the screened hybrid HSE06, r²SCAN with 1/ε∞ of exact exchange (DD-r²SCAN), the middle-range hybrid HISS and plain r²SCAN. Each has its own band edges and its own curves, along the line between the two charges' minima. A small v is a vacancy. These missed their lab check: half of 16 in HSE06 were 0.12 to 2.3 eV where the measured activation energy is under 0.09, so a high one doesn't show that the real capture is slow."], "members": [{"member": "(+1/0)", "note": "Its own record has further notes. HSE06's is over 2.5."}, {"member": "(0/-1)", "note": "r²SCAN's rests on an extended curve.", "r²SCAN": 0.04}, {"member": "(-1/-2)", "note": "Its own record has further notes.", "HSE06": 0.0, "DD-r²SCAN": 0.05, "HISS": 0.01, "r²SCAN": 0.02}]}, {"quantity": "the classical barrier to capturing a hole, in eV, where the level is in the gap and the curves give one under 2.5", "methods_and_checks": ["DFT, in supercells of 120 to 224 sites, with the screened hybrid HSE06, r²SCAN with 1/ε∞ of exact exchange (DD-r²SCAN), the middle-range hybrid HISS and plain r²SCAN. Each has its own band edges and its own curves, along the line between the two charges' minima. A small v is a vacancy. These missed their lab check: half of 16 in HSE06 were 0.12 to 2.3 eV where the measured activation energy is under 0.09, so a high one doesn't show that the real capture is slow."], "members": [{"member": "(+1/0)", "note": "Its own record has further notes. HSE06's, DD-r²SCAN's and HISS's rest on an extended curve.", "DD-r²SCAN": 0.02, "HISS": 0.04}, {"member": "(0/-1)", "note": "HSE06's is over 2.5."}, {"member": "(-1/-2)", "note": "Its own record has further notes. HSE06's is over 2.5."}]}]}